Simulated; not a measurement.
{"formula": "Sr3Pt4Zn4", "space_group": "Immm", "property": "plasma frequency and Fermi velocity", "method": {"name": "r²SCAN", "program": "The DFT code and BoltzTraP2 26.3.1", "known_error": "In our tests on 28 metals, its plasma frequencies missed the measured ones by 13% in the median and were mostly too high, most of all in the magnets Fe and FeSn, at 1.7 and 2.6 times the measured."}, "notes": ["BoltzTraP2 interpolated the bands from 2568 irreducible k-points. The sums over the Fermi surface are at 300 K, without spin–orbit coupling. The plasma frequency is Drude's, unscreened. All electrons are taken to have one mean free path λ, which isn't calculated. Correlations that make electrons heavier are left out."], "structure": {"cell": {"a": 4.284, "b": 4.292, "c": 26.105}, "sites": [["Sr", "2a", 0, 0, 0], ["Sr", "4j", 0.5, 0, 0.3525], ["Pt", "4i", 0, 0, 0.449], ["Pt", "4j", 0.5, 0, 0.1964], ["Zn", "4i", 0, 0, 0.2501], ["Zn", "4j", 0.5, 0, 0.1]], "relaxed_in": "r²SCAN", "starting_structure": "a calculated one from the Alexandria database"}, "values": {"plasma_frequency_eV": 3.92, "rms_fermi_velocity_1e5_m_per_s": 5.89, "resistivity_times_mean_free_path_1e-16_ohm_m2": 20.1, "lowest_plasma_frequency_eV": 3.56, "highest_plasma_frequency_eV": 4.5, "resistivity_times_mean_free_path_along_best_axis_1e-16_ohm_m2": 15.8, "resistivity_times_mean_free_path_along_worst_axis_1e-16_ohm_m2": 24.1}, "ground_state": {"method": "r²SCAN", "program": "dft", "energy_above_hull_meV_per_atom": 12, "magnetic_order": "none"}, "notes_on_the_results": {"notes": ["The plasma frequency is 4.50 eV along b, 3.65 along c and 3.56 along a, with a root mean square of 3.92. On their own k-mesh, these sums have 0.37 states per eV and atom at the Fermi level.", "The resistivity times λ is 15.8 × 10⁻¹⁶ Ω m² along b, 22.4 along c and 24.1 along a, with a harmonic mean of 20.1."]}, "run_times": {"this_property": ["r²SCAN single point with band energies, 10 runs (11 atoms, 200 k-points): from 14 s (bands at 75 k-points) to 49 s (bands at 1,058 k-points) on 16 vCPUs (AMD EPYC), summing to 5.1 min.", "BoltzTraP2, band interpolation and Boltzmann transport, 5 runs (11 atoms, 8 bands): from 4 s (75 irreducible k-points) to 38 s (2,568 irreducible k-points) on 4 vCPUs (AMD EPYC), summing to 62 s.", "Together these used 85 vCPU-minutes."]}}